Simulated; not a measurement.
{"formula": "Ta3Si", "space_group": "I-4", "property": "orbital make-up of the electronic states", "method": {"name": "r²SCAN, with Löwdin's projections of the states", "program": "our DFT code", "known_error": "In our tests on 61 crystals, our DFT code and VASP agreed within 0.05 eV on a centre and 1 point on a share nine times in ten, but another choice of orbitals often changes a share by 10 to 60% of itself, and typically moves a centre by 0.1 eV, or by 0.3 for an early metal's d and 0.7 for a metal's p."}, "notes": ["Our DFT code projects the states on free atoms' orbitals, made orthogonal by Löwdin's method, and our own script averages over energy, so counts and shares are approximate.", "A shell's centre is the mean energy of the middle 80% of its filled states, over all its element's atoms, and its marks are the means around their 10% and 90% points. Its count includes its share of the bonds, so a formally empty shell has one too.", "Energies are from the Fermi level, and states are counted down to −17 eV. A shell may have gaps between its marks, so its centre is a mean and needn't be a level. Weight in a distant band can pull a mark far out, and the centre too.", "Densities of states are of both spins, and are converged to about 5%, except beside narrow peaks and in dips. Those at the Fermi level are averaged over about 0.1 eV, so beside a steep edge they take in its tail.", "The rest of the states lies in shells that aren't named, such as most elements' outer s, or in no orbital, as between the atoms. Most metals' empty p shells aren't projected on, so their neighbours' counts and shares take in part of that weight.", "These states are calculated without spin–orbit coupling, which would split Ta 5d."], "values": {"filled_shells": {"Ta 5d": {"electrons_per_atom": 4.0, "centre_eV": -2.27, "lower_mark_eV": -5.3, "upper_mark_eV": -0.5}, "Si 3p": {"electrons_per_atom": 3.0, "centre_eV": -3.86, "lower_mark_eV": -6.0, "upper_mark_eV": -1.6}}, "states_at_the_fermi_level_per_eV_per_atom": 0.53, "mean_states_per_eV_per_atom_in_ranges_from_the_fermi_level": {"−1.5 to 0 eV": 0.73, "−0.3 to 0 eV": 0.72, "0 to 0.3 eV": 0.51, "0 to 1.5 eV": 0.57}, "shares_at_the_fermi_level_percent": {"Ta 5d": 88, "Si 3p": 4, "the rest": 8}, "states_at_the_fermi_level_per_eV_per_atom_of_its_element": {"Ta 5d": 0.61, "Si 3p": 0.084}}, "structure": {"cell": {"a": 10.256, "c": 5.116}, "sites": [["Ta", "8g", 0.019, 0.1419, 0.2415], ["Ta", "8g", 0.0841, 0.6006, 0.0144], ["Ta", "8g", 0.1864, 0.716, 0.497], ["Si", "8g", 0.0311, 0.2083, 0.7347]], "relaxed_in": "r²SCAN", "starting_structure": "a guess, made by putting other elements into another crystal's structure, and relaxing or resizing it with learned potentials"}, "ground_state": {"method": "r²SCAN", "program": "our DFT code", "energy_above_hull_meV_per_atom": 27, "magnetic_order": "none"}, "notes_on_the_results": {"notes": ["Within 1.5 eV of the Fermi level the density of states, per eV and atom and averaged over about 0.1 eV, is highest (1.02) at the lower end of that range. Within 1.5 eV of the Fermi level it is lowest (0.50) at +0.30 eV.", "The remaining notes are on the crystal's structure and ground state.", "The crystal lies 27 meV per atom above another structure of this formula, one from the Materials Project in space group P4_2/n."]}, "run_times": {"this_property": ["Our DFT code, r²SCAN single point with density of states (16 atoms, 8×8×8 k-mesh, 14×14×14 k-mesh for the density of states): 86 s on 16 vCPUs (AMD EPYC)."]}}